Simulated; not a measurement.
{"formula": "InAl3As4", "space_group": "P-43m", "property": "core-level shift in X-ray photoemission", "of": {"line": "As 3d", "reference": "arsenic, in space group 166"}, "method": {"name": "r²SCAN without spin–orbit coupling, with a core electron taken out of one atom in a supercell of 32 atoms, and the valence electrons relaxed (ΔSCF). Our own script subtracts the reference crystal's result", "program": "VASP 6.6.1, with our DFT code and pydefect 0.10.1 for a charged supercell's images", "known_error": "In our tests on 31 lines of mostly covalent crystals with a gap and no oxygen or halogen, it missed the measured shifts by 0.3 eV on average, usually too high, and by about 0.9 in diamond, AlN and ZnS, while in ionic oxides most shifts were about 1 eV too high."}, "notes": ["The hole leaves the supercell charged. The screening part includes a correction of +0.25 eV for its periodic images, with the electrons' permittivity of 9.0 that our DFT code gives in r²SCAN.", "Counted from the valence band's top, as the known error's measurements of such crystals are too, a shift tells as much of that top as of the atom's charge. Counted from the Fermi level, as most spectra are, the line would lie higher by up to that top's real distance from the conduction band. The top is r²SCAN's, whose error differs between kinds of state, so a small shift between two crystals with unlike tops may be the functional's.", "A positive shift is a higher binding energy than the reference's. The initial-state part is from the level's depth in the ground state, and the screening part is positive where the hole is screened less well than in the reference. Satellites, vibrations and surfaces are left out.", "The level's depth is from the crystal's own cell, and the screening part from two runs of the supercell with the same settings, with the hole and without. There the hole's atom is a species of its own, and the others may have softer PAW files.", "The reference was calculated at its measured structure.", "The remaining notes are on the crystal's structure and ground state.", "The gap in r²SCAN is typically 20 to 30% too narrow, by our tests."], "caution": "Some of these results are doubtful; see the notes after them.", "values": {"binding_energy_from_the_valence_band_top_eV": 39.93, "binding_energy_shift_eV": -1.77, "initial_state_part_eV": -2.23, "screening_part_eV": 0.46, "counted_from": "the valence band's top", "reference_counted_from": "the Fermi level"}, "structure": {"cell": {"a": 5.78}, "sites": [["In", "1a", 0, 0, 0], ["Al", "3c", 0, 0.5, 0.5], ["As", "4e", 0.2606, 0.2606, 0.2606]], "relaxed_in": "r²SCAN", "starting_structure": "an ordered model of a disordered alloy, made by putting other elements into a structure from the Materials Project or the Crystallography Open Database and relaxing it with the learned potential PET-OMat"}, "ground_state": {"method": "r²SCAN", "program": "our DFT code", "energy_above_hull_meV_per_atom": 11, "magnetic_order": "none"}, "notes_on_the_results": {"notes": ["In the supercell of the reference, arsenic, the hole raises the Fermi level by 0.2 eV, so these energies may all be too low by up to that much."]}, "run_times": {"this_property": ["Our DFT code, r²SCAN DFPT permittivity and Born charges with their ground state (8 atoms, 5×5×5 k-mesh, 5×5×5 k-mesh for the density and further k-points of its own for the field's response): 25 s on 4 vCPUs (AMD EPYC).", "pydefect, image-charge correction: 1 s on 4 vCPUs (AMD EPYC).", "Its runs, timed or not, include those on its reference."]}}